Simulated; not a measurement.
{"formula": "HoPtGe2", "space_group": "Immm", "property": "Bader charges", "method": {"name": "r²SCAN, with Bader's analysis of the density", "program": "our DFT code", "known_error": "In our tests on ten compounds of lanthanides with 4f in the core, our DFT code's charge on the lanthanide was 0.03 to 0.08 e higher than VASP's, and no other element's differed by more."}, "notes": ["Sites are numbered by element in the order of the structure's list, and are given only where an element's atoms differ by 0.05 e or more.", "A Bader charge is not an oxidation state: in a salt it's usually smaller, and in an alloy it also counts how the atoms share the space.", "Our own script averages the atoms' charges, and gives any maximum of the density on a bond between two like atoms of a non-metal or metalloid to those atoms.", "Electrons between the atoms, as in an electride, count as an atom's unless the density has a maximum there.", "The values leave out spin–orbit coupling.", "The remaining notes are on the crystal's structure and ground state.", "Ho is calculated as trivalent, with its 4f electrons held in the core, so their moment and levels are left out. Its PAW file is pslibrary's, regenerated with an added f projector that was set by agreement with VASP.", "The ground state's values with spin–orbit coupling are our DFT code's without it, plus the changes that VASP finds in r²SCAN, since our DFT code can't add it with our PAW files that hold 4f electrons in the core."], "values": {"mean_charges_e": {"Ho": 1.67, "Pt": -1.38, "Ge": -0.15}, "charges_of_unlike_sites_e": {"Ho1": 1.72, "Ho2": 1.62, "Ge1": -0.12, "Ge2": -0.62, "Ge3": 0.08}, "mean_basin_volumes_Å3": {"Ho": 16.4, "Pt": 23.0, "Ge": 18.5}}, "structure": {"cell": {"a": 4.294, "b": 8.673, "c": 16.398}, "sites": [["Ho", "4g", 0, 0.2368, 0], ["Ho", "4i", 0, 0, 0.2005], ["Pt", "8l", 0, 0.2478, 0.3522], ["Ge", "4i", 0, 0, 0.4277], ["Ge", "4j", 0.5, 0, 0.0738], ["Ge", "8l", 0, 0.3497, 0.2019]], "relaxed_in": "r²SCAN", "starting_structure": "a measured one from the Crystallography Open Database"}, "ground_state": {"method": "r²SCAN", "program": "our DFT code", "energy_above_hull_meV_per_atom": 10, "magnetic_order_without_4f_moments": "none"}, "run_times": {"this_property": ["Our DFT code, r²SCAN single point with Bader charges (16 atoms, 288 k-points): 25 s on 16 vCPUs (AMD EPYC)."]}}